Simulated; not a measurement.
{"formula": "Nb2Ga3", "space_group": "Fdd2", "property": "relaxed structure and formation energy", "method": {"name": "r²SCAN", "program": "dft", "known_error": "On alloys and other crystals with few anions or none in our tests, it missed measured formation enthalpies by 0.05 eV per atom and volumes by 1.5% on average. Its competing phases and elements may have used any of our builds. Put on one zero, their energies agreed within 0.13 meV per atom in nine of ten, but about one magnetic run in fifty ended in another state."}, "notes": ["A learned potential took the relaxation's first steps, and DFT finished it. No distortion of lower symmetry was looked for, except any that an order of spins or orbitals brings, so the crystal may be unstable against one.", "The hull is built from a list of measured and predicted phases of these elements, in the same method. Most of those were relaxed by a learned potential and then loosely by DFT, which in a few left the potential's cell as it was.", "In our tests the cohesive energies of 22 transition metals missed by 0.4 eV per atom on average, and a compound carries its elements' errors in proportion.", "The states at the Fermi level are averaged over about 0.1 eV.", "A label such as Ga1 counts that element's sites, in the structure's order.", "The formation energy is relative to bcc Nb and α-Ga.", "Our list of phases has no other structure of this formula, so none was compared."], "structure": {"cell": {"a": 9.064, "b": 13.188, "c": 5.337}, "sites": [["Nb", "16b", 0.0648, 0.1964, 0], ["Ga", "8a", 0, 0, 0.1196], ["Ga", "16b", 0.0662, 0.1144, 0.5166]], "relaxed_in": "r²SCAN", "before_relaxation": {"source": "a calculated one from the Alexandria database", "space_group": "Fdd2", "cell": {"a": 9.149, "b": 13.24, "c": 5.398}, "sites": [["Nb", "16b", 0.0633, 0.1961, 0], ["Ga", "8a", 0, 0, 0.1138], ["Ga", "16b", 0.0653, 0.1131, 0.5175]]}}, "values": {"formation_energy_eV_per_atom": -0.355, "energy_above_hull_meV_per_atom": 40, "cohesive_energy_eV_per_atom": 4.63, "band_gap_eV": 0.0, "states_at_fermi_level_per_eV_per_atom": 0.46, "unenhanced_sommerfeld_coefficient_mJ_per_K2_per_mol_of_atoms": 1.07, "density_g_per_cm3": 8.22, "volume_Å3_per_atom": 15.95, "magnetic_order": "none", "dimensions_of_bonding": 3, "is_polar": true, "nearest_neighbours_Å": {"Ga–Ga": 2.57, "Nb–Ga": 2.69}, "neighbours": {"Nb": "9 Ga at 2.69 to 3.02 Å and 4 Nb (2 at 3.23 and 2 at 3.24 Å)", "Ga1": "4 Ga (2 at 2.57 and 2 at 2.67 Å) and 6 Nb (2 at 2.69, 2 at 2.73 and 2 at 3.02 Å)", "Ga2": "4 Ga (1 at 2.57, 2 at 2.64 and 1 at 2.67 Å) and 6 Nb at 2.72 to 2.96 Å"}, "lowest_mixture_of_other_formulas": [{"formula": "NbGa2", "space_group": "Pnma", "share_of_atoms": 0.75, "formation_energy_eV_per_atom": -0.378, "structure_is_by_analogy": true}, {"formula": "Nb3Ga2", "space_group": "P4/mbm", "share_of_atoms": 0.25, "formation_energy_eV_per_atom": -0.449, "structure_is_from": "the Materials Project"}], "energy_above_that_mixture_meV_per_atom": 40}, "notes_on_the_results": {"notes": ["The relaxed crystal is itself among the listed phases, one from Alexandria.", "No lower state came from starting with parallel or opposed spins."]}, "run_times": {"relaxation_and_ground_state": ["The learned potential PET-MAD, first guess at the structure, which DFT may not use (10 atoms): 8 s on 4 vCPUs (AMD EPYC).", "r²SCAN single point, 12 runs: from 8 s (10 atoms, 63 k-points, spin-polarised) to 2.3 min (20 atoms, 120 k-points, spin-polarised, light settings) on 4 vCPUs, summing to 6.8 min.", "r²SCAN relaxation (10 atoms, 245 k-points, 5 steps): 17 s on 4 vCPUs (Intel Xeon 6975P-C).", "r²SCAN single point with band energies (10 atoms, 300 k-points, bands at 251 k-points): 32 s on 4 vCPUs (AMD EPYC 9R45).", "Together these used 31 vCPU-minutes."]}}